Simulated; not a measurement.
{"formula": "Ba2BiAlS5", "space_group": "Cmc2_1", "property": "surface energy and band edges", "of": {"face": "(1 3 0)", "termination": "S, with 2 S at 0.16 Å and S at 0.70 Å beneath it as cut"}, "method": {"name": "r²SCAN+rVV10 on a slab, with HSE06 for the band edges that are marked so", "program": "dft", "known_error": "In our tests on ten faces, ionisation energies were on average 0.4 eV off in HSE06 and 0.8 in r²SCAN, and up to 1.1 and 1.7 too low (MgO), and seven faces' affinities 0.3 and 0.4 eV off on average, and up to 0.9 and 1.2; the surface energy is untested."}, "notes": ["The band edges are the crystal's own, and leave out the face's states in the gap.", "The cut isn't flat, but goes round some atoms.", "The slab is bare and stoichiometric. A learned potential (PET-OMat) chose its cut and starting positions, from which r²SCAN+rVV10 relaxed it, with its middle held. A reconstruction may have been missed.", "The remaining notes are on the crystal's structure and ground state.", "Without spin–orbit coupling, the gap in r²SCAN+rVV10 of a compound of Pb, Bi or Po can be far wider than the real one, as it is in PbTe and Bi₂Te₃.", "With spin–orbit coupling a gap in r²SCAN+rVV10 is usually too narrow, so it needn't be nearer the real one than the gap without."], "caution": "The crystal's structure or ground state is in some doubt; see the notes after the results.", "structure": {"cell": {"a": 4.065, "b": 17.929, "c": 13.096}, "sites": [["Ba", "4a", 0, 0.1133, 0], ["Ba", "4a", 0, 0.1317, 0.3543], ["Bi", "4a", 0, 0.2027, 0.651], ["Al", "4a", 0, 0.4491, 0.2654], ["S", "4a", 0, 0.0264, 0.6791], ["S", "4a", 0, 0.2903, 0.0091], ["S", "4a", 0, 0.3255, 0.3072], ["S", "4a", 0, 0.346, 0.6748], ["S", "4a", 0, 0.4928, 0.9143]], "relaxed_in": "r²SCAN+rVV10", "starting_structure": "a calculated one from the Alexandria database", "slab": {"atoms": 108, "thickness_A": 20.2, "surface_cell": {"a": 10.84, "b": 13.1, "gamma": 90.0}}}, "values": {"surface_energy_J_per_m2": 0.69, "ionisation_energy_eV": 5.85, "electron_affinity_eV": 3.47, "ionisation_energy_hse06_eV": 6.09, "electron_affinity_hse06_eV": 3.32, "gap_at_face_eV": 1.94, "filled_surface_states_above_valence_top_eV": 0.44, "tensile_surface_stress_averaged_over_directions_N_per_m": 0.0, "outer_atoms_move_out_from_slab_middle_A": {"S": -0.37}}, "ground_state": {"method": "r²SCAN+rVV10", "program": "dft", "energy_above_hull_meV_per_atom": 33, "magnetic_order": "none"}, "notes_on_the_results": {"notes": ["The cut breaks 9.9 Ba–S (3.12 to 3.53 Å), 2.8 Bi–S (2.76 to 2.93 Å) and 1.4 Al–S (2.37 Å) bonds per nm², besides 1.4 Bi–S (3.18 Å) contacts, for the two new faces together.", "The values leave out spin–orbit coupling, which takes the crystal's gap from 2.38 to 1.92 eV, and can move both band edges.", "The remaining notes are on the crystal's structure and ground state.", "The crystal lies 33 meV per atom above another structure of this formula, one built by analogy with a form of Ba₂BiGaS₅, in space group Pnma."]}, "run_times": {"this_property": ["The learned potential PET-OMat, first guess at the structure, which DFT may not use (18 atoms): 13 s on 4 vCPUs (AMD EPYC).", "The learned potential PET-OMat, screening and relaxations of candidate slabs, 4 runs (at most 128 atoms): from 55 s (1 face) to 5.9 min (13 faces) on 16 vCPUs (AMD EPYC), summing to 9.5 min.", "r²SCAN+rVV10 relaxation in a fixed cell, 8 runs (cell with vacuum): from 54 s (36 atoms, 8 k-points, 8 steps) to 3.2 min (162 atoms, 2 k-points, 7 steps) on 16 vCPUs (Intel Xeon), summing to 16 min.", "r²SCAN+rVV10 single point, 15 runs: from 16 s (72 atoms, 2 k-points, cell with vacuum) to 4.1 min (162 atoms, 4 k-points, cell with vacuum) on 16 vCPUs, summing to 22 min.", "r²SCAN+rVV10 single point, 6 runs: from 19 s (36 atoms, 3 k-points, cell with vacuum) to 36 s (18 atoms, 48 k-points) on 4 vCPUs (Intel Xeon), summing to 3.0 min.", "r²SCAN+rVV10 single point with band energies, 4 runs (cell with vacuum): from 2.4 min (54 atoms, 10 k-points, bands at 21 k-points) to 14 min (162 atoms, 4 k-points, bands at 12 k-points) on 16 vCPUs (Intel Xeon), summing to 26 min.", "r²SCAN+rVV10 single point with band energies, 2 runs (18 atoms, 20 k-points, bands at 1 k-point): 23 to 24 s each on 4 vCPUs (Intel Xeon).", "HSE06 single point with band energies (18 atoms, 20 k-points, bands at 3 k-points): 42 s on 16 vCPUs (Intel Xeon).", "HSE06 single point, 4 runs (cell with vacuum): from 70 s (36 atoms, 3 k-points) to 3.0 min (108 atoms, 1 k-point) on 16 vCPUs (Intel Xeon), summing to 8.6 min.", "Together these used 22 vCPU-hours.", "These runs were for 6 cuts of its faces together."]}}